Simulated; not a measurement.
{"formula": "RuO2", "space_group": "P4_2/mnm", "property": "dilute substitutional solute", "of": {"solute": "Ta", "on_the_site_of": "Ru"}, "method": {"name": "r²SCAN supercell, relaxed in a fixed cell and corrected for its strain", "program": "dft", "known_error": "In pure non-magnetic metals, plain r²SCAN missed 22 measured heats of solution by 0.13 eV on average and up to 0.5, 32 changes of volume by 0.6 Å³ and up to 3.8, with transition metals' the worst, and 18 bindings with a vacancy by 0.07 eV and up to 0.2, and all three heats at saturation were 0.3 to 0.7 eV too high; no compound was checked; no magnet was checked in this functional."}, "notes": ["One atom of Ta took the place of one of Ru in an antiferromagnetic supercell of 72 atoms that repeats every 9.3 Å, and the atoms were relaxed in the fixed cell.", "No site between the atoms was calculated. Each relaxation kept its starting symmetry, so a lower form with less would have been missed. Zero-point motion and the entropy of vibrations are left out.", "The remaining notes are on the crystal's structure and ground state.", "Without a U, r²SCAN can turn an insulating oxide or halide with moments into a metal.", "r²SCAN can give a metal moments that are too large, or that the real one lacks, and can choose the wrong order."], "caution": "The crystal's structure or ground state is in some doubt; see the notes after the results.", "structure": {"cell": {"a": 4.497, "c": 3.111}, "sites": [["Ru", "2a", 0, 0, 0], ["O", "4f", 0.3045, 0.3045, 0]], "relaxed_in": "r²SCAN", "starting_structure": "a measured one from the Crystallography Open Database"}, "values": {"replaces": "Ru", "heat_of_solution_from_its_element_eV": -7.47, "chemical_potential_of_the_replaced_atom_for_that_heat_from_its_element_eV": -1.38, "heat_of_solution_at_saturation_eV": 0.26, "change_of_volume_Å3_per_solute_atom": 4.7}, "ground_state": {"method": "r²SCAN", "program": "dft", "energy_above_hull_meV_per_atom": 0, "magnetic_order": "antiferromagnetic"}, "notes_on_the_results": {"notes": ["Its heat of solution on Ru is −7.47 eV, counted from bcc Ta (space group Im-3m), so dissolving it gives off heat. That is for the growth of the host that favours the solute most, with a chemical potential, counted from the element at 0 K, of −1.38 eV for Ru, in equilibrium with O₂ gas at 1000 K and 1 bar. At saturation the heat on Ru is 0.26 eV, with chemical potentials, counted from the elements at 0 K, of −6.34 eV for Ta and 0.00 eV for Ru, in equilibrium with elemental Ru and solid Ta₂O₅ (structure by analogy). The higher that is, the less dissolves there. The other elements' sites weren't calculated, and may be cheaper.", "Relaxing moves the nearest atoms: 6 O by 0.01 Å outwards on average. By the cell's stress and the host's bulk modulus, each atom of Ta would swell the crystal by 4.7 Å³, or 45% of a mean atom's volume. For the fixed cell's strain, 0.02 eV has been taken off its energy there. The Ta has next to no moment.", "The remaining notes are on the crystal's structure and ground state.", "The ground state leaves out spin–orbit coupling, which is strong on Ru, and can change or remove the moments, and with them the order and any gap."]}, "run_times": {"this_property": ["Choice of a supercell: 2 s on 16 vCPUs (AMD EPYC).", "r²SCAN single point, 6 runs (spin-polarised): from 39 s (6 atoms, 2,520 k-points) to 7.2 min (72 atoms, 210 k-points) on 16 vCPUs, summing to 12 min.", "r²SCAN relaxation in a fixed cell, 2 runs (72 atoms, 3×3×3 k-mesh, spin-polarised): 82 s (5 steps) and 88 s (6 steps) on 16 vCPUs (AMD EPYC).", "Together these used 3.9 vCPU-hours.", "Its runs, timed or not, include those on the perfect crystal, but not any shared ones behind its elements' energies and its competing phases."]}}